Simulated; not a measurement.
{"formula": "BiCuOSe", "space_group": "P4/nmm", "property": "relaxed structure and ground state", "method": {"name": "PBEsol", "program": "dft", "in_general": "The crystal is relaxed with density functional theory in a plane-wave PAW code, using PBEsol, a GGA functional, with spin. DFT starts from a learned potential's guess (PET-MAD or PET-OMat) where that lies near the starting structure, and from the starting structure too where the guess goes far. A few collinear magnetic orders are tried wherever a moment survives, and the relaxation keeps the starting symmetry unless such an order lowers it. All this is at 0 K, for perfectly ordered crystals, without zero-point energy, spin–orbit coupling, a Hubbard U or long-range dispersion forces.", "caveats": ["Spin–orbit coupling, which is left out, may narrow or close this gap. In our tests on 266 insulators with bismuth, pooled over methods from PBE and r²SCAN to hybrids and G₀W₀, it took 0.45 eV off the gap in the median, and up to 1.7."]}, "values": {"volume_Å3_per_atom": 16.87, "density_g_per_cm3": 9.04, "formation_energy_eV_per_atom": -0.691, "band_gap_eV": 0.28, "least_direct_gap_eV": 0.38, "magnetic_order": "none"}, "structure": {"origin_choice": 2, "cell": {"a": 3.895, "c": 8.897}, "sites": [["Bi", "2c", 0.25, 0.25, 0.3581], ["Cu", "2a", 0.75, 0.25, 0], ["O", "2b", 0.75, 0.25, 0.5], ["Se", "2c", 0.25, 0.25, 0.8272]], "relaxed_in": "PBEsol", "starting_structure": "a calculated one from the Materials Project", "before_relaxation": {"space_group": "P4/nmm", "origin_choice": 2, "cell": {"a": 3.95, "c": 9.068}, "sites": [["Bi", "2c", 0.25, 0.25, 0.3602], ["Cu", "2a", 0.75, 0.25, 0], ["O", "2b", 0.75, 0.25, 0.5], ["Se", "2c", 0.25, 0.25, 0.8272]]}}, "notes_on_the_results": {"notes": ["Relaxed BiCuOSe: space group P4/nmm, 8 atoms in the primitive cell, 16.87 Å³ per atom, 9.04 g/cm³", "Neighbours: Bi has 4 O at 2.32 Å and 4 Se at 3.21 Å. Cu has 4 Se at 2.48 Å and 4 Cu at 2.75 Å [CuSe₄ tetrahedron, angles 103 to 113°]. O has 4 Bi at 2.32 Å. Se has 4 Cu at 2.48 Å and 4 Bi at 3.21 Å. The shortest Bi–Cu distance is 3.73 Å and Bi–Bi 3.74 Å.", "Formation energy: −0.691 eV per atom, from rhombohedral Bi (space group R-3m), fcc Cu (space group Fm-3m), O₂ molecules and trigonal Se (space group P3_121).", "Magnetism: no moments survive from a start with parallel spins.", "Band gap (PBEsol): 0.28 eV, indirect, from a point near k = (0.18, 0.17, 0) to Z. The least direct gap is 0.38 eV, at Z. Spin–orbit coupling, which is left out, may narrow or close this gap. In our tests on 266 insulators with bismuth, pooled over methods from PBE and r²SCAN to hybrids and G₀W₀, it took 0.45 eV off the gap in the median, and up to 1.7. Here k is in the reciprocal axes of the conventional cell."]}, "run_times": {"this_calculation": ["PBEsol single point, 4 runs (8 atoms): from 3 s (100 k-points, light settings) to 10 s (512 k-points) on 4 vCPUs (AMD EPYC), summing to 23 s.", "PBEsol relaxation, 2 runs (8 atoms): 8 s (128 k-points, 7 steps) and 17 s (294 k-points, 5 steps) on 4 vCPUs (AMD EPYC).", "PBEsol single point with band energies, 3 runs (8 atoms, 192 k-points): from 7 s (bands at 18 k-points) to 12 s (bands at 102 k-points) on 4 vCPUs (AMD EPYC), summing to 28 s.", "Together these used 5.1 vCPU-minutes."]}}